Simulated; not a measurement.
{"series": "On LaCl₃(10-10), one La atom takes one HCOO after another", "what_changes": "their number", "about": "These values are gathered from the members' own records, and the series may have further members that aren't given here. A pair of members is compared in the methods that have both. The methods disagree on it if two put it in opposite orders, each by more than any stated margin, and it's otherwise too close to tell if one is within that margin. Signs are counted likewise. A percentage is null where the mean size is within the margin. Agreement between methods doesn't show that they're right.", "quantities": [{"quantity": "the energy to take up the last ligand from its acid, in eV", "methods_and_checks": ["A model of a step in thermal atomic layer etching. Materials and reagents are varied systematically, so this pair needn't be a known or workable etch. Each value is the energy of its equation's right side less the left, so a large positive one is a very unfavourable step. What isn't in square brackets is a gas. Each gas is the one written molecule, though some would condense or form dimers, as those of Al and Ga do strongly. Plane-wave PAW DFT, with no zero-point terms. Learned potentials proposed the structures, r²SCAN+rVV10 converged them, and any other method is a single point on those. RPBE has no dispersion term, so can put a state that dispersion binds, as it does a large adsorbed molecule, far too high. This sort missed our check against the temperatures at which chlorosilanes and TiCl₄ begin to etch fluoride powders, which tests only an order. Over 17 cases, the energy of an atom's whole removal from one flat face in r²SCAN+rVV10 put 28 of 38 like pairs (74%) in the measured order, where the mark was 75% and chance gives 50%. Those cases rest on seven slabs, and no other ligand or sort of surface was tested. With two or more ligands on the atom, one search alone can miss a far lower form. "], "members": [{"member": "1", "note": "[surface] + HCOOH → [La with 1 HCOO] + HCl.", "r²SCAN+rVV10": -0.33, "HSE06-D3(BJ)": -0.28, "rev-vdW-DF2": -0.31, "RPBE": -0.16, "ωB97M-V": -0.33}, {"member": "2", "note": "[La with 1 HCOO] + HCOOH → [La with 2 HCOO] + HCl.", "r²SCAN+rVV10": -0.08, "HSE06-D3(BJ)": 0.04, "rev-vdW-DF2": -0.06, "RPBE": 0.15, "ωB97M-V": -0.11}, {"member": "3", "note": "[La with 2 HCOO] + HCOOH → [La with 3 HCOO] + HCl.", "r²SCAN+rVV10": -0.04, "HSE06-D3(BJ)": 0.13, "rev-vdW-DF2": 0.0, "RPBE": 0.32, "ωB97M-V": -0.07}], "agreement": {"margin": 0.03, "all methods but RPBE": {"on_each_member's_sign": {"agree": 1, "disagree": 2}, "on_each_pair's_order": {"agree": 3, "disagree": 0}}, "all methods": {"on_each_member's_sign": {"agree": 1, "disagree": 2}, "on_each_pair's_order": {"agree": 3, "disagree": 0}}, "HSE06-D3(BJ) against r²SCAN+rVV10": {"on_each_member's_sign": {"agree": 1, "disagree": 2}, "on_each_pair's_order": {"agree": 3, "disagree": 0}, "mean_difference": 0.113, "mean_absolute_difference_as_percent_of_the_mean_size": 75.6, "mean_absolute_difference_in_changes_between_members_as_percent_of_their_mean_size": 41.4}, "rev-vdW-DF2 against r²SCAN+rVV10": {"on_each_member's_sign": {"agree": 2, "disagree": 0, "too_close_to_tell": 1}, "on_each_pair's_order": {"agree": 3, "disagree": 0}, "mean_difference": 0.0267, "mean_absolute_difference_as_percent_of_the_mean_size": 17.8, "mean_absolute_difference_in_changes_between_members_as_percent_of_their_mean_size": 6.9}, "ωB97M-V against r²SCAN+rVV10": {"on_each_member's_sign": {"agree": 3, "disagree": 0}, "on_each_pair's_order": {"agree": 3, "disagree": 0}, "mean_difference": -0.02, "mean_absolute_difference_as_percent_of_the_mean_size": 13.3, "mean_absolute_difference_in_changes_between_members_as_percent_of_their_mean_size": 10.3}, "RPBE against r²SCAN+rVV10": {"on_each_member's_sign": {"agree": 1, "disagree": 2}, "on_each_pair's_order": {"agree": 3, "disagree": 0}, "mean_difference": 0.253, "mean_absolute_difference_as_percent_of_the_mean_size": 168.9, "mean_absolute_difference_in_changes_between_members_as_percent_of_their_mean_size": 65.5}}}, {"quantity": "the energy for the atom to leave with its ligands, in eV", "methods_and_checks": ["A model of a step in thermal atomic layer etching. Materials and reagents are varied systematically, so this pair needn't be a known or workable etch. Each value is the energy of its equation's right side less the left, so a large positive one is a very unfavourable step. What isn't in square brackets is a gas. Each gas is the one written molecule, though some would condense or form dimers, as those of Al and Ga do strongly. Plane-wave PAW DFT, with no zero-point terms. Learned potentials proposed the structures, r²SCAN+rVV10 converged them, and any other method is a single point on those. RPBE has no dispersion term, so can put a state that dispersion binds, as it does a large adsorbed molecule, far too high. This sort missed our check against the temperatures at which chlorosilanes and TiCl₄ begin to etch fluoride powders, which tests only an order. Over 17 cases, the energy of an atom's whole removal from one flat face in r²SCAN+rVV10 put 28 of 38 like pairs (74%) in the measured order, where the mark was 75% and chance gives 50%. Those cases rest on seven slabs, and no other ligand or sort of surface was tested. With two or more ligands on the atom, one search alone can miss a far lower form. "], "members": [{"member": "1", "note": "[La with 1 HCOO] → [vacancy] + LaCl₂(HCOO).", "r²SCAN+rVV10": 5.03, "HSE06-D3(BJ)": 5.18, "rev-vdW-DF2": 4.58, "RPBE": 2.25, "ωB97M-V": 5.49}, {"member": "2", "note": "[La with 2 HCOO] → [vacancy] + LaCl(HCOO)₂.", "r²SCAN+rVV10": 5.0, "HSE06-D3(BJ)": 5.08, "rev-vdW-DF2": 4.51, "RPBE": 2.1, "ωB97M-V": 5.45}, {"member": "3", "note": "[La with 3 HCOO] → [vacancy] + La(HCOO)₃.", "r²SCAN+rVV10": 5.03, "HSE06-D3(BJ)": 4.99, "rev-vdW-DF2": 4.49, "RPBE": 1.87, "ωB97M-V": 5.48}], "agreement": {"margin": 0.03, "all methods but RPBE": {"on_each_member's_sign": {"agree": 3, "disagree": 0}, "on_each_pair's_order": {"agree": 0, "disagree": 0, "too_close_to_tell": 3}}, "all methods": {"on_each_member's_sign": {"agree": 3, "disagree": 0}, "on_each_pair's_order": {"agree": 0, "disagree": 0, "too_close_to_tell": 3}}, "HSE06-D3(BJ) against r²SCAN+rVV10": {"on_each_member's_sign": {"agree": 3, "disagree": 0}, "on_each_pair's_order": {"agree": 0, "disagree": 0, "too_close_to_tell": 3}, "mean_difference": 0.0633, "mean_absolute_difference_as_percent_of_the_mean_size": 1.8, "mean_absolute_difference_in_changes_between_members_as_percent_of_their_mean_size": null}, "rev-vdW-DF2 against r²SCAN+rVV10": {"on_each_member's_sign": {"agree": 3, "disagree": 0}, "on_each_pair's_order": {"agree": 0, "disagree": 0, "too_close_to_tell": 3}, "mean_difference": -0.493, "mean_absolute_difference_as_percent_of_the_mean_size": 9.8, "mean_absolute_difference_in_changes_between_members_as_percent_of_their_mean_size": null}, "ωB97M-V against r²SCAN+rVV10": {"on_each_member's_sign": {"agree": 3, "disagree": 0}, "on_each_pair's_order": {"agree": 0, "disagree": 0, "too_close_to_tell": 3}, "mean_difference": 0.453, "mean_absolute_difference_as_percent_of_the_mean_size": 9.0, "mean_absolute_difference_in_changes_between_members_as_percent_of_their_mean_size": null}, "RPBE against r²SCAN+rVV10": {"on_each_member's_sign": {"agree": 3, "disagree": 0}, "on_each_pair's_order": {"agree": 0, "disagree": 0, "too_close_to_tell": 3}, "mean_difference": -2.95, "mean_absolute_difference_as_percent_of_the_mean_size": 58.7, "mean_absolute_difference_in_changes_between_members_as_percent_of_their_mean_size": null}}}, {"quantity": "the energy of the whole removal from this site, in eV", "methods_and_checks": ["A model of a step in thermal atomic layer etching. Materials and reagents are varied systematically, so this pair needn't be a known or workable etch. Each value is the energy of its equation's right side less the left, so a large positive one is a very unfavourable step. What isn't in square brackets is a gas. Each gas is the one written molecule, though some would condense or form dimers, as those of Al and Ga do strongly. Plane-wave PAW DFT, with no zero-point terms. Learned potentials proposed the structures, r²SCAN+rVV10 converged them, and any other method is a single point on those. RPBE has no dispersion term, so can put a state that dispersion binds, as it does a large adsorbed molecule, far too high. This sort missed our check against the temperatures at which chlorosilanes and TiCl₄ begin to etch fluoride powders, which tests only an order. Over 17 cases, the energy of an atom's whole removal from one flat face in r²SCAN+rVV10 put 28 of 38 like pairs (74%) in the measured order, where the mark was 75% and chance gives 50%. Those cases rest on seven slabs, and no other ligand or sort of surface was tested. With two or more ligands on the atom, one search alone can miss a far lower form. "], "members": [{"member": "1", "note": "[surface] + HCOOH → [vacancy] + LaCl₂(HCOO) + HCl.", "r²SCAN+rVV10": 4.7, "HSE06-D3(BJ)": 4.91, "rev-vdW-DF2": 4.27, "RPBE": 2.09, "ωB97M-V": 5.16}, {"member": "2", "note": "[surface] + 2 HCOOH → [vacancy] + LaCl(HCOO)₂ + 2 HCl.", "r²SCAN+rVV10": 4.58, "HSE06-D3(BJ)": 4.84, "rev-vdW-DF2": 4.14, "RPBE": 2.08, "ωB97M-V": 5.01}, {"member": "3", "note": "[surface] + 3 HCOOH → [vacancy] + La(HCOO)₃ + 3 HCl.", "r²SCAN+rVV10": 4.57, "HSE06-D3(BJ)": 4.88, "rev-vdW-DF2": 4.12, "RPBE": 2.18, "ωB97M-V": 4.98}], "agreement": {"margin": 0.03, "all methods but RPBE": {"on_each_member's_sign": {"agree": 3, "disagree": 0}, "on_each_pair's_order": {"agree": 1, "disagree": 0, "too_close_to_tell": 2}}, "all methods": {"on_each_member's_sign": {"agree": 3, "disagree": 0}, "on_each_pair's_order": {"agree": 0, "disagree": 1, "too_close_to_tell": 2}}, "HSE06-D3(BJ) against r²SCAN+rVV10": {"on_each_member's_sign": {"agree": 3, "disagree": 0}, "on_each_pair's_order": {"agree": 1, "disagree": 0, "too_close_to_tell": 2}, "mean_difference": 0.26, "mean_absolute_difference_as_percent_of_the_mean_size": 5.6, "mean_absolute_difference_in_changes_between_members_as_percent_of_their_mean_size": 76.9}, "rev-vdW-DF2 against r²SCAN+rVV10": {"on_each_member's_sign": {"agree": 3, "disagree": 0}, "on_each_pair's_order": {"agree": 2, "disagree": 0, "too_close_to_tell": 1}, "mean_difference": -0.44, "mean_absolute_difference_as_percent_of_the_mean_size": 9.5, "mean_absolute_difference_in_changes_between_members_as_percent_of_their_mean_size": 15.4}, "ωB97M-V against r²SCAN+rVV10": {"on_each_member's_sign": {"agree": 3, "disagree": 0}, "on_each_pair's_order": {"agree": 2, "disagree": 0, "too_close_to_tell": 1}, "mean_difference": 0.433, "mean_absolute_difference_as_percent_of_the_mean_size": 9.4, "mean_absolute_difference_in_changes_between_members_as_percent_of_their_mean_size": 38.5}, "RPBE against r²SCAN+rVV10": {"on_each_member's_sign": {"agree": 3, "disagree": 0}, "on_each_pair's_order": {"agree": 0, "disagree": 1, "too_close_to_tell": 2}, "mean_difference": -2.5, "mean_absolute_difference_as_percent_of_the_mean_size": 54.2, "mean_absolute_difference_in_changes_between_members_as_percent_of_their_mean_size": 169.2}}}, {"quantity": "the energy of the whole removal from the bulk crystal, in eV", "methods_and_checks": ["A model of a step in thermal atomic layer etching. Materials and reagents are varied systematically, so this pair needn't be a known or workable etch. Each value is the energy of its equation's right side less the left, so a large positive one is a very unfavourable step. What isn't in square brackets is a gas. Each gas is the one written molecule, though some would condense or form dimers, as those of Al and Ga do strongly. Plane-wave PAW DFT, with no zero-point terms. Learned potentials proposed the structures, r²SCAN+rVV10 converged them, and any other method is a single point on those. RPBE has no dispersion term, so can put a state that dispersion binds, as it does a large adsorbed molecule, far too high. This sort missed our check against the temperatures at which chlorosilanes and TiCl₄ begin to etch fluoride powders, which tests only an order. Over 17 cases, the energy of an atom's whole removal from one flat face in r²SCAN+rVV10 put 28 of 38 like pairs (74%) in the measured order, where the mark was 75% and chance gives 50%. Those cases rest on seven slabs, and no other ligand or sort of surface was tested. With two or more ligands on the atom, one search alone can miss a far lower form. "], "members": [{"member": "1", "note": "[La's share of the crystal] + HCOOH → LaCl₂(HCOO) + HCl.", "r²SCAN+rVV10": 3.26, "HSE06-D3(BJ)": 3.46, "rev-vdW-DF2": 2.95, "RPBE": 1.37, "ωB97M-V": 3.52}, {"member": "2", "note": "[La's share of the crystal] + 2 HCOOH → LaCl(HCOO)₂ + 2 HCl.", "r²SCAN+rVV10": 3.14, "HSE06-D3(BJ)": 3.39, "rev-vdW-DF2": 2.82, "RPBE": 1.37, "ωB97M-V": 3.37}, {"member": "3", "note": "[La's share of the crystal] + 3 HCOOH → La(HCOO)₃ + 3 HCl.", "r²SCAN+rVV10": 3.14, "HSE06-D3(BJ)": 3.43, "rev-vdW-DF2": 2.8, "RPBE": 1.46, "ωB97M-V": 3.34}], "agreement": {"margin": 0.03, "all methods but RPBE": {"on_each_member's_sign": {"agree": 3, "disagree": 0}, "on_each_pair's_order": {"agree": 1, "disagree": 0, "too_close_to_tell": 2}}, "all methods": {"on_each_member's_sign": {"agree": 3, "disagree": 0}, "on_each_pair's_order": {"agree": 0, "disagree": 1, "too_close_to_tell": 2}}, "HSE06-D3(BJ) against r²SCAN+rVV10": {"on_each_member's_sign": {"agree": 3, "disagree": 0}, "on_each_pair's_order": {"agree": 1, "disagree": 0, "too_close_to_tell": 2}, "mean_difference": 0.247, "mean_absolute_difference_as_percent_of_the_mean_size": 7.8, "mean_absolute_difference_in_changes_between_members_as_percent_of_their_mean_size": 75.0}, "rev-vdW-DF2 against r²SCAN+rVV10": {"on_each_member's_sign": {"agree": 3, "disagree": 0}, "on_each_pair's_order": {"agree": 2, "disagree": 0, "too_close_to_tell": 1}, "mean_difference": -0.323, "mean_absolute_difference_as_percent_of_the_mean_size": 10.2, "mean_absolute_difference_in_changes_between_members_as_percent_of_their_mean_size": 25.0}, "ωB97M-V against r²SCAN+rVV10": {"on_each_member's_sign": {"agree": 3, "disagree": 0}, "on_each_pair's_order": {"agree": 2, "disagree": 0, "too_close_to_tell": 1}, "mean_difference": 0.23, "mean_absolute_difference_as_percent_of_the_mean_size": 7.2, "mean_absolute_difference_in_changes_between_members_as_percent_of_their_mean_size": 50.0}, "RPBE against r²SCAN+rVV10": {"on_each_member's_sign": {"agree": 3, "disagree": 0}, "on_each_pair's_order": {"agree": 0, "disagree": 1, "too_close_to_tell": 2}, "mean_difference": -1.78, "mean_absolute_difference_as_percent_of_the_mean_size": 56.0, "mean_absolute_difference_in_changes_between_members_as_percent_of_their_mean_size": 175.0}}}]}